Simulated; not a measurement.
{"formula": "TlBS2", "space_group": "R-3m", "property": "Bader charges", "method": {"name": "r²SCAN, with Bader's analysis of the density", "program": "our DFT code", "known_error": "In our tests on over 100 crystals, our DFT code's and VASP's mean charges of an element differed by 0.01 e in the median, and by about 0.3 e at most, in perchlorates, where our DFT code's match a calculation with all the electrons."}, "notes": ["Sites are numbered by element in the order of the structure's list, and are given only where an element's atoms differ by 0.05 e or more.", "A Bader charge is not an oxidation state: in a salt it's usually smaller, and in an alloy it also counts how the atoms share the space.", "Our own script averages the atoms' charges, and gives any maximum of the density on a bond between two like atoms of a non-metal or metalloid to those atoms.", "The values leave out spin–orbit coupling.", "The remaining notes are on the crystal's structure and ground state.", "The gap in r²SCAN is typically 20 to 30% too narrow, by our tests."], "structure": {"cell": {"a": 10.01, "c": 17.75}, "sites": [["Tl", "18h", 0.1338, 0.8662, 0.0919], ["B", "18h", 0.1022, 0.8978, 0.2959], ["S", "18h", 0.1062, 0.8938, 0.7375], ["S", "18h", 0.1256, 0.8744, 0.4056]], "relaxed_in": "r²SCAN", "starting_structure": "a measured one from the Crystallography Open Database"}, "values": {"mean_charges_e": {"Tl": 0.62, "B": 1.63, "S": -1.13}, "charges_of_unlike_sites_e": {"S1": -1.18, "S2": -1.07}, "mean_basin_volumes_Å3": {"Tl": 30.9, "B": 3.7, "S": 25.4}}, "ground_state": {"method": "r²SCAN", "program": "our DFT code", "energy_above_hull_meV_per_atom": 0, "magnetic_order": "none"}, "run_times": {"this_property": ["Our DFT code, r²SCAN single point with Bader charges (24 atoms, 80 k-points): 89 s on 4 vCPUs (Intel Xeon)."]}}